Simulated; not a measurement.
{"formula": "BeSe", "space_group": "P6_3mc", "property": "point defect", "of": {"defect": "interstitial Cu"}, "method": {"name": "r²SCAN supercell at one k-point, searched from several starting structures in PBEsol, corrected for its size, and set against HSE06's band edges", "program": "VASP 6.6.1, with our DFT code for the band edges and the permittivity, and pydefect 0.10.1 for the correction"}, "notes": ["Charges from +3 to −1 were calculated, in a supercell of 56 atoms whose images lie 9.6 Å apart. There, at one mean-value k-point, away from Γ, VASP relaxed 13 defect structures with PBEsol, and then, with r²SCAN, the best at each charge that the defect held. A relaxation stops, often at its first step in the second functional, once it is predicted to gain under 4 meV more in the first or 8 meV in the second, and that gain is counted. One that runs out of steps may have up to 50 meV left. The size correction (after Kumagai and Oba) uses a static permittivity of 7.3 to 7.7 by axis.", "Where Cu has a partly filled d or f shell, its levels are less sure, since r²SCAN misplaces such a shell.", "The remaining notes are on the crystal's structure and ground state.", "The gap in r²SCAN is typically 20 to 30% too narrow, by our tests."], "caution": "Some of these results are doubtful; see the notes after them.", "values": {"host_band_gap_eV": 4.12, "stable_charges": [1, 0, -1], "transition_levels": [{"charges": "+1/0", "above_valence_band_eV": 3.03, "below_conduction_band_eV": 1.09}, {"charges": "0/-1", "above_valence_band_eV": 3.23, "below_conduction_band_eV": 0.9}], "formation_energy_with_fermi_level_at_valence_band_top_eV": {"+1": 0.75, "0": 3.78, "-1": 7.01}, "formation_energy_with_fermi_level_in_mid_gap_eV": 2.81, "growth_for_these_energies": {"favours_the_defect": "most", "chemical_potentials_from_elements_at_0_K_eV": {"Cu": 0.0}, "in_equilibrium_with": ["elemental Cu"]}, "unpaired_electrons": {"+1": 0, "0": 1, "-1": 0}, "capture_of_a_carrier": {"charge_before": 0, "captures": "hole", "zero_phonon_line_eV": 3.03, "relaxation_energy_eV": 0.37, "mean_phonon_energy_meV": 52, "huang_rhys_factor": 7.1, "classical_barrier_to_nonradiative_capture_eV": 4.82, "emission_peak_if_radiative_eV": 2.66, "emission_width_at_300_K_eV": 0.37}}, "structure": {"cell": {"a": 3.64, "c": 6.004}, "sites": [["Be", "2b", "1/3", "2/3", 0], ["Se", "2b", "1/3", "2/3", 0.3738]], "relaxed_in": "r²SCAN", "starting_structure": "a calculated one from the Alexandria database"}, "ground_state": {"method": "r²SCAN", "program": "our DFT code", "energy_above_hull_meV_per_atom": 7, "magnetic_order": "none"}, "notes_on_the_results": {"notes": ["Aligned by the mean electrostatic potential, HSE06's valence-band top lies 0.32 eV below r²SCAN's, and its conduction-band bottom 0.09 eV above r²SCAN's, whose gap is 3.71 eV with the supercell's settings. Unless it is said below, a deep level stays put while those edges move, so its depth changes by that edge's shift.", "At a charge of +1, it has 3 Be at 2.32 Å and 6 Se at 2.59 to 2.63 Å. At a charge of 0, with one unpaired electron and 35% of the atoms' spin on one Cu, it has 4 Be at 2.33 to 2.83 Å and 4 Se at 2.49 to 2.82 Å. At a charge of −1, it has 4 Be at 2.17 to 2.57 Å and 3 Se at 2.37 to 2.48 Å.", "At a charge of 0 the defect can capture a hole from the valence-band top, which frees 3.03 eV. The atoms then move, by 3.2 amu^½ Å in mass-weighted distance, and give 0.37 eV to phonons, so the emission peaks at 2.66 eV. Of that relaxation, 0.08 eV is the correction for the cell's size, mostly for the ions' polarisation beyond it. The motion and its forces are only those within the cell. By the forces that set off that motion, the phonons' mean energy is 52 meV, and so the Huang–Rhys factor is 7.1. That makes the band 0.32 eV wide at half its height in the cold, and 0.37 eV at 300 K. The two states' parabolas cross 4.8 eV up, which is the classical barrier to capture without light. Any error in HSE06's gap passes into these energies. Stiff modes rule the phonons' mean energy, so the Huang–Rhys factor is a lower bound. In our tests in GaN, this method's emission peaks were 0.15 to 0.9 eV too low.", "The charge 0 is stable by only 0.10 eV, which is within this method's error, so it may not be stable at all. Each charge's spin was chosen at a k-point that splits degenerate levels, and in PBEsol unless another came close there, so a higher one may be the true one. Only the nearest neighbours are listed, so longer bonds may be left out. HSE06 often makes so wide a gap too narrow, by a few tenths of an eV or, in the widest, by over 2 eV, so levels may lie further from one edge or both than is given, and one just inside the true gap may be missed. The edges' error also passes into the formation energies of charged states, and of those with a shallow or localised carrier.", "The remaining notes are on the crystal's structure and ground state.", "The crystal lies 7 meV per atom above another structure of this formula, one from the Materials Project in space group F-43m."], "on_the_method": {"known_error": "This sort of defect wasn't checked systematically, but donors' levels deeper than 0.1 eV were 0.4 eV from measured ones on average, and anion vacancies' 0.6 eV; formation energies were 0.5 eV off for Schottky and Frenkel pairs, nearly all in halides, and a like calculation of neutral oxygen vacancies was 0.8 eV off."}}, "run_times": {"this_property": ["Our DFT code, r²SCAN single point (4 atoms, 196 k-points): 4 s on 4 vCPUs (Intel Xeon).", "Our DFT code, HSE06 single point with band energies (4 atoms, 75 k-points, bands at 4 k-points): 7 s on 16 vCPUs (AMD EPYC).", "Our DFT code, r²SCAN single point with band energies (4 atoms, 320 k-points, bands at 4 k-points): 4 s on 4 vCPUs (Intel Xeon).", "Our DFT code, r²SCAN DFPT Γ-point phonons, permittivity and Born charges with their ground state (4 atoms, 196 k-points, further k-points of its own for the field's response): 19 s on 4 vCPUs (AMD EPYC).", "pydefect, finite-size charge corrections, 15 runs: 2 s each on 4 vCPUs (Intel Xeon), summing to 30 s.", "Its runs, timed or not, include those on the perfect crystal, and any on an element, but not those behind its hull of competing phases."]}}